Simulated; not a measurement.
{"formula": "La2Pd3Al5", "space_group": "Ibam", "property": "surface energy and work function", "of": {"face": "(1 1 0)", "terminations": ["half a plane of La, with Pd at 0.42 Å beneath it as cut", "half a plane of La, with PdAl at 1.29 Å beneath it as cut"]}, "method": {"name": "r²SCAN on a slab", "program": "dft", "known_error": "In our r²SCAN tests, work functions were 0.2 eV too low on average and up to 0.7 (37 faces of 16 crystals), and five elements' mean surface energies within 21% of measurement; compounds' are untested."}, "notes": ["The surface stress is rough: in our test on one face of a metal, it went from 0.8 to 1.9 N/m with the mesh and the thickness.", "The cut leaves half of one plane on each side, and a face that ends in a whole plane can have very different values.", "The slab's two sides differ, so its energy and stress are their means, and any pair of numbers is in the order of the terminations.", "The slab is bare and stoichiometric. A learned potential (PET-OMat) chose its cut and starting positions, from which r²SCAN relaxed it, with its middle held. A reconstruction may have been missed, and no other thickness was tried."], "structure": {"cell": {"a": 10.611, "b": 12.785, "c": 5.853}, "sites": [["La", "8j", 0.224, 0.3617, 0], ["Pd", "4a", 0, 0, 0.25], ["Pd", "8j", 0.1038, 0.6385, 0], ["Al", "4b", 0.5, 0, 0.25], ["Al", "8g", 0, 0.2168, 0.25], ["Al", "8j", 0.1571, 0.0965, 0]], "relaxed_in": "r²SCAN", "starting_structure": "a calculated one from the Alexandria database", "slab": {"atoms": 80, "thickness_A": 16.3, "surface_cell": {"a": 8.81, "b": 11.71, "gamma": 109.4}}}, "values": {"mean_surface_energy_J_per_m2": 1.4, "work_function_eV": [3.57, 3.18], "mean_tensile_surface_stress_averaged_over_directions_N_per_m": 0.7, "outer_atoms_move_out_from_slab_middle_A": [{"La": -0.16}, {"La": -0.23}]}, "ground_state": {"method": "r²SCAN", "program": "dft", "energy_above_hull_meV_per_atom": 21, "magnetic_order": "none"}, "notes_on_the_results": {"notes": ["The cut breaks 20.6 La–Al (3.23 to 3.46 Å), 10.3 Pd–Al (2.55 to 2.60 Å) and 8.2 La–Pd (3.19 to 3.48 Å) bonds per nm², for the two new faces together.", "Another cut of this face gives 1.37 J/m², as the mean of its two sides."]}, "run_times": {"this_property": ["The learned potential PET-OMat, first guess at the structure, which DFT may not use (20 atoms): 11 s on 4 vCPUs (AMD EPYC).", "The learned potential PET-OMat, screening and relaxations of candidate slabs, 3 runs (at most 112 atoms): from 78 s (1 face) to 2.7 min (13 faces) on 16 vCPUs, summing to 5.7 min.", "r²SCAN relaxation in a fixed cell, 4 runs (cell with vacuum): from 28 s (40 atoms, 28 k-points, 5 steps) to 12 min (80 atoms, 20 k-points, 7 steps) on 16 vCPUs, summing to 23 min.", "r²SCAN single point, 8 runs: from 74 s (40 atoms, 60 k-points, cell with vacuum) to 6.7 min (80 atoms, 35 k-points, cell with vacuum) on 16 vCPUs (Intel Xeon), summing to 27 min.", "Together these used 15 vCPU-hours.", "These runs were for 4 cuts of its faces together."]}}